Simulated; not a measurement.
{"formula": "C14H8AgN5", "space_group": "C2/c", "property": "electric field gradients and quadrupole couplings", "method": {"name": "r²SCAN+rVV10", "program": "dft", "known_error": "In our tests on 74 crystals, 83 quadrupole couplings of various elements lay typically 10% from the measured ones, and within 25% four times in five, though small ones can be far off."}, "notes": ["The gradients are for atoms at rest. Vzz is the tensor's principal value of largest size. A coupling is the size of eQVzz/h, for the isotope's tabulated quadrupole moment Q (Stone, IAEA, INDC(NDS)-0833, 2021). A site's number counts its element's sites in the structure's order.", "Our tests had no ²H, and no ¹⁴N in a molecule. Where water or a CH₃, NH₃ or NH₄ group turns, a measured coupling is an average, and can be far smaller.", "The remaining notes are on the crystal's structure and ground state.", "The gap in r²SCAN+rVV10 is typically 20 to 30% too narrow, by our tests."], "caution": "Some of these results are doubtful; see the notes after them.", "structure": {"cell": {"a": 7.148, "b": 16.856, "c": 9.928, "beta": 97.48}, "sites": [["Ag", "4e", 0, 0.0736, 0.25], ["C", "4e", 0, 0.7605, 0.25], ["C", "4e", 0, 0.8436, 0.25], ["C", "8f", 0.0608, 0.4285, 0.3156], ["C", "8f", 0.0978, 0.359, 0.3914], ["C", "8f", 0.145, 0.4982, 0.3695], ["C", "8f", 0.1601, 0.2802, 0.8101], ["C", "8f", 0.2185, 0.3621, 0.512], ["C", "8f", 0.2382, 0.0037, 0.5081], ["N", "4e", 0, 0.9126, 0.25], ["N", "8f", 0.1999, 0.0707, 0.4376], ["N", "8f", 0.2045, 0.1863, 0.1419], ["H", "8f", 0.0326, 0.303, 0.3588], ["H", "8f", 0.1239, 0.4457, 0.8171], ["H", "8f", 0.1715, 0.0499, 0.9648], ["H", "8f", 0.2523, 0.3091, 0.5718]], "relaxed_in": "r²SCAN+rVV10", "starting_structure": "a measured one from the Crystallography Open Database"}, "values": {"sites": {"Ag": {"Vzz_1e21_V_per_m2": -19.1, "asymmetry": 0.51}, "C1": {"Vzz_1e21_V_per_m2": -4.54, "asymmetry": 0.01}, "C2": {"Vzz_1e21_V_per_m2": -3.33, "asymmetry": 0.07}, "C3": {"Vzz_1e21_V_per_m2": 3.3, "asymmetry": 0.32}, "C4": {"Vzz_1e21_V_per_m2": 2.9, "asymmetry": 0.08}, "C5": {"Vzz_1e21_V_per_m2": 2.98, "asymmetry": 0.08}, "C6": {"Vzz_1e21_V_per_m2": -3.34, "asymmetry": 0.08}, "C7": {"Vzz_1e21_V_per_m2": 2.93, "asymmetry": 0.79}, "C8": {"Vzz_1e21_V_per_m2": 3.26, "asymmetry": 0.81}, "N1": {"Vzz_1e21_V_per_m2": -6.32, "asymmetry": 0.94, "Vzz_axis": "along b (towards a neighbouring C)", "isotope": "14N", "quadrupole_coupling_size_MHz": 3.12, "highest_NQR_line_MHz": 3.08}, "N2": {"Vzz_1e21_V_per_m2": -6.78, "asymmetry": 0.23, "Vzz_axis": "at 58° to its shortest bond (to C)", "isotope": "14N", "quadrupole_coupling_size_MHz": 3.35, "highest_NQR_line_MHz": 2.71}, "N3": {"Vzz_1e21_V_per_m2": -6.48, "asymmetry": 0.93, "Vzz_axis": "towards a neighbouring C", "isotope": "14N", "quadrupole_coupling_size_MHz": 3.2, "highest_NQR_line_MHz": 3.15}, "H1": {"Vzz_1e21_V_per_m2": 2.8, "asymmetry": 0.08, "isotope": "2H", "quadrupole_coupling_size_MHz": 0.193, "highest_NQR_line_MHz": 0.149}, "H2": {"Vzz_1e21_V_per_m2": 2.89, "asymmetry": 0.06, "isotope": "2H", "quadrupole_coupling_size_MHz": 0.2, "highest_NQR_line_MHz": 0.153}, "H3": {"Vzz_1e21_V_per_m2": 2.74, "asymmetry": 0.06, "isotope": "2H", "quadrupole_coupling_size_MHz": 0.189, "highest_NQR_line_MHz": 0.145}, "H4": {"Vzz_1e21_V_per_m2": 2.84, "asymmetry": 0.07, "isotope": "2H", "quadrupole_coupling_size_MHz": 0.196, "highest_NQR_line_MHz": 0.151}}}, "ground_state": {"method": "r²SCAN+rVV10", "program": "dft", "energy_above_hull_meV_per_atom": 308, "magnetic_order": "none"}, "notes_on_the_results": {"notes": ["By Löwdin's projections, N1's p orbital along the axis of Vzz holds 1.48 electrons, and the two across it 1.16 each on average; N2's p orbital along the axis of Vzz holds 1.56 electrons, and the two across it 1.19 each on average; N3's p orbital along the axis of Vzz holds 1.48 electrons, and the two across it 1.16 each on average. These counts move charge from anions to cations, so they compare only between sites with like neighbours, and to about 0.03 electron. In our tests such counts followed large changes of a gradient, but not always those of about 10%.", "Where the asymmetry is near 1, Vzz's sign and axis say little.", "The remaining notes are on the crystal's structure and ground state.", "Its volume ends 7% smaller than in the measured structure from which it began. The calculation leaves out thermal and zero-point expansion."]}, "run_times": {"this_property": ["r²SCAN+rVV10 single point with electric field gradients (56 atoms, 80 k-points): 19 s on 16 vCPUs (AMD EPYC).", "r²SCAN+rVV10 single point (56 atoms, 80 k-points): 37 s on 16 vCPUs (AMD EPYC).", "Together these used 15 vCPU-minutes."]}}